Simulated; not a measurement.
{"formula": "BaEuCu2Sb2", "space_group": "P-3m1", "property": "plasma frequency and Fermi velocity", "method": {"name": "r²SCAN+rVV10", "program": "The DFT code and BoltzTraP2 26.3.1", "known_error": "In our tests on 28 metals, its plasma frequencies missed the measured ones by 13% in the median and were mostly too high, most of all in the magnets Fe and FeSn, at 1.7 and 2.6 times the measured."}, "notes": ["BoltzTraP2 interpolated the bands from 429 irreducible k-points. The sums over the Fermi surface are at 300 K, without spin–orbit coupling. The plasma frequency is Drude's, unscreened. All electrons are taken to have one mean free path λ, which isn't calculated. Correlations that make electrons heavier are left out.", "These are the figures of the magnetic order that is given, and can change much with that order.", "The remaining notes are on the crystal's structure and ground state.", "r²SCAN can make the volume of a compound of divalent Eu 5% too small."], "caution": "Some of these results are doubtful; see the notes after them.", "values": {"plasma_frequency_eV": 1.17, "rms_fermi_velocity_1e5_m_per_s": 2.93, "resistivity_times_mean_free_path_1e-16_ohm_m2": 112, "lowest_plasma_frequency_eV": 0.55, "highest_plasma_frequency_eV": 1.38, "resistivity_times_mean_free_path_along_best_axis_1e-16_ohm_m2": 82.5, "resistivity_times_mean_free_path_along_worst_axis_1e-16_ohm_m2": 385, "spin_polarisation_of_current_percent": 95}, "structure": {"cell": {"a": 4.511, "c": 8.964}, "sites": [["Ba", "1a", 0, 0, 0], ["Eu", "1b", 0, 0, 0.5], ["Cu", "2d", "1/3", "2/3", 0.2788], ["Sb", "2d", "1/3", "2/3", 0.7322]], "relaxed_in": "r²SCAN+rVV10", "starting_structure": "a calculated one from the Open Quantum Materials Database"}, "ground_state": {"method": "r²SCAN+rVV10", "program": "dft", "energy_above_hull_meV_per_atom": 0, "magnetic_order": "ferromagnetic", "kind_of_order_is_decided_in_this_method": false}, "notes_on_the_results": {"notes": ["The plasma frequency is 1.38 eV in the ab plane and 0.55 along c, with a root mean square of 1.17.", "The resistivity times λ is 82.5 × 10⁻¹⁶ Ω m² in the ab plane and 385 along c, with a harmonic mean of 112.", "The mean plasma frequency is 1.16 eV for the majority spin and 0.18 eV for the minority spin, which add in squares. In these sums the two spins have 0.16 and 0.00 states per eV and atom. With one relaxation time, the current's spin polarisation is 95%, in favour of the majority spin.", "r²SCAN+rVV10 puts europium's filled 4f states too high, so the real crystal may be a semiconductor, with no Fermi surface.", "In this method it has few carriers, whose number rests on a slight overlap of the bands, so these figures are only rough.", "The remaining notes are on the crystal's structure and ground state.", "The magnetic order is undecided, since the lowest states are too close to rank with confidence.", "r²SCAN puts europium's filled 4f states too high, which often closes a gap, and then makes its magnetic order unreliable. In that functional the crystal's electrons nearly fill whole bands, so the real one may well be a semiconductor.", "Spin–orbit coupling takes the ground state's density of states at the Fermi level from 0.18 to 0.32 per eV per atom.", "r²SCAN+rVV10 can choose the wrong magnetic order in a metal."]}, "run_times": {"this_property": ["r²SCAN+rVV10 single point with band energies, 5 runs (6 atoms, 726 k-points, spin-polarised): from 20 s (bands at 429 k-points) to 27 s (bands at 320 k-points) on 16 vCPUs (Intel Xeon), summing to 2.0 min.", "BoltzTraP2, band interpolation and Boltzmann transport, 3 runs (6 atoms, 13 bands): from 7 s (192 irreducible k-points) to 8 s (429 irreducible k-points) on 4 vCPUs (AMD EPYC), summing to 23 s.", "Together these used 33 vCPU-minutes."]}}